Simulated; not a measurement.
{"formula": "SrAg5In", "space_group": "I-4m2", "property": "optical response and colour of a metal", "method": {"name": "r²SCAN", "program": "dft", "known_error": "In our tests on 21 metals, its reflectance near 633 nm missed the measured one by 4 percentage points in the median, but by 19 to 28 in copper, TiN and AuAl₂, and in an earlier test by 38 in VN."}, "notes": ["The spectrum is that of independent particles, without local fields or spin–orbit coupling. The free electrons' damping isn't calculated, but taken as 0.1 eV. The transitions between bands are smeared by 0.1 eV, and their lifetimes, which would smooth peaks and dips, are left out.", "A reflectance is a flat surface's at normal incidence, and the colour is that of its mirror reflection in daylight. They and ε are means over polarisations. The film is free-standing and has that mean ε, and the sunlight is AM1.5G. The sphere is far smaller than the wavelength, and a value for a range is a mean over photon energy.", "r²SCAN puts the filled d bands of Ag too high, so any transitions from them begin too low, in a true metal by some tenths of an eV.", "The lowest plasmon is taken as the first energy at which ε₁ rises through zero with an ε₂ under 2, or under 5 if that zero is sharp."], "structure": {"cell": {"a": 7.27, "c": 5.556}, "sites": [["Sr", "2a", 0, 0, 0], ["Ag", "2c", 0, 0.5, 0.25], ["Ag", "8g", 0.3083, 0.3083, 0], ["In", "2d", 0, 0.5, 0.75]], "relaxed_in": "r²SCAN", "starting_structure": "a calculated one, made by putting other elements into a structure from the Materials Project or the Crystallography Open Database and relaxing it with the learned potential PET-OMat"}, "values": {"unscreened_plasma_energy_of_free_electrons_eV": 4.84, "least_unscreened_plasma_energy_over_polarisations_eV": 4.58, "polarisation_of_plasmon_and_onset": "none, as they are those of the mean ε", "lowest_plasmon_eV": null, "interband_onset_eV": null, "reflectance_percent": {"450 nm": 63, "550 nm": 71, "633 nm": 79, "650 nm": 80}, "permittivity_at_633_nm": {"ε1": -15, "ε2": 8.9}, "interband_ε2": {"0.5 eV": 123, "0.75 eV": 57, "1 eV": 35, "1.25 eV": 38, "1.5 eV": 23, "2 eV": 8.3, "3 eV": 5.4, "5 eV": 4.4}, "plasmonic_quality_−ε1/ε2_at_633_nm": 1.7, "colour_CIELAB": {"L*": 88, "a*": 0, "b*": 8, "C*": 8}, "sunlight_absorbed_by_an_opaque_piece_percent": 25, "daylight_through_a_10_nm_film_percent": 39, "width_of_hyperbolic_range_eV": 0.0, "absorption_of_a_small_sphere_in_water_um2_per_um3": {"400 to 700 nm": 28, "700 to 1350 nm": 2.9}, "mean_interband_ε2_from_800_to_2500_nm": 50}, "ground_state": {"method": "r²SCAN", "program": "dft", "energy_above_hull_meV_per_atom": 9, "magnetic_order": "none"}, "notes_on_the_results": {"notes": ["The free electrons' plasma energy is 4.84 eV (5.0 across c and 4.6 along c). The mean ε₁ first rises through zero at 7.35 eV, but with an ε₂ of 2.0 that is too damped to count as a plasmon. With such a loss a zero counts only if its width is under a fifth of its energy, and this one's width is more than that energy. The mean ε has no plasmon up to 22 eV. By axis, the lowest plasmons are: 7.36 eV across c and none under 8 eV (a zero at 7.04 eV is too damped) along c.", "Up to 8 eV, the mean ε₂ of the transitions between bands has a local peak of 4.7 at 4.6 eV. It is already over 1 at 0.3 eV, the lowest energy that is looked at, so no onset is given.", "At 633 nm, depending on the polarisation, it reflects 78% across c and 80% along c, a contrast of 2 points.", "Between 0.5 and 5 eV, a small sphere of it in water absorbs with its most prominent peak at 3.71 eV, where its cross-section for each volume is 99 μm² per μm³ and ε is −2.6 + 3.8i for the polarisation that absorbs most. The sphere's plasmon needs ε₁ near −3.5 and a small ε₂.", "From 7.05 eV to 7.35 eV, ε₁ is negative for one polarisation and positive for another, and that is the widest of several such stretches. But to count as hyperbolic it has to be larger in size than ε₂ in both, and no such range is 0.05 eV wide. Within that stretch it comes nearest at 7.16 eV, where ε is −0.08 + 2.0i across c and 0.06 + 2.3i along c.", "The remaining notes are on the crystal's structure and ground state.", "Another structure of this formula, one from Alexandria in space group Pnma, lies 9 meV per atom below the crystal."]}, "run_times": {"this_property": ["r²SCAN single point with independent-particle optics (7 atoms, 8×8×8 k-mesh, 108 bands, k·p interpolation between the k-points): 93 s on 4 vCPUs (AMD EPYC)."]}}